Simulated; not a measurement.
{"formula": "K3NpF6", "space_group": "P2_1/c", "property": "refractive index and optical absorption", "method": {"name": "r²SCAN by independent particles, moved to HSE06's gap, without excitons, local fields, phonons or spin–orbit coupling", "program": "dft", "known_error": "We have no test on magnets, and in our tests on 54 other crystals with direct gaps over 1.2 eV, it missed the refractive index measured below the gap by 3% on average."}, "notes": ["Spin–orbit coupling, which is left out, splits a partly filled f shell, and may change the gap and this spectrum markedly.", "The onsets share the error of HSE06's gap. We have no test on such magnets, and in our tests on four magnetic dioxides of actinides HSE06 missed the measured gap by 0.3 eV on average.", "The remaining notes are on the crystal's structure and ground state.", "A partly filled 5f shell has several states in r²SCAN, and a calculation can end in one that is up to 0.1 eV per atom above the lowest, with another gap and another ranking of the magnetic orders.", "The ground state's moments on neptunium are the spins alone, without the orbital moments that spin–orbit coupling brings. The real moments on neptunium, and their order, may be quite different, or they may vanish.", "r²SCAN puts the filled 5f levels of neptunium too high and the empty ones too low, so the real gap may be much wider than r²SCAN's, as it was by 1.5 to 2 eV in our tests of three dioxides.", "With spin–orbit coupling a gap in r²SCAN is usually too narrow, so it needn't be nearer the real one than the gap without.", "r²SCAN can choose the wrong magnetic order, or give one to a crystal that really has none."], "caution": "Some of these results are doubtful; see the notes after them.", "values": {"refractive_index_at_long_wavelengths": 1.45, "electronic_permittivity": 2.1, "refractive_index_at_589_nm": 1.46, "refractive_index_at_589_nm_by_polarisation": {"along b": 1.45, "at 15° from c": 1.45, "at 48° from a": 1.48}, "birefringence_at_long_wavelengths": 0.027, "birefringence_at_589_nm": 0.035, "abbe_number": null, "onset_of_direct_absorption_at_1_per_μm_eV": 4.63, "onset_above_band_gap_eV": 1.98, "onset_of_direct_absorption_at_10_per_μm_eV": 4.85, "direct_absorption_at_589_nm_per_μm": 0, "efficiency_of_an_ideal_solar_cell_0.5_μm_thick_by_direct_absorption_percent": 1.1}, "structure": {"cell": {"a": 6.417, "b": 6.663, "c": 10.907, "beta": 122.76}, "sites": [["K", "2a", 0, 0, 0], ["K", "4e", 0.2109, 0.0577, 0.7388], ["Np", "2d", 0.5, 0, 0.5], ["F", "4e", 0.1543, 0.1835, 0.4412], ["F", "4e", 0.2297, 0.7293, 0.4117], ["F", "4e", 0.4011, 0.0737, 0.2667]], "relaxed_in": "r²SCAN", "starting_structure": "a calculated one from the Alexandria database"}, "ground_state": {"method": "r²SCAN", "program": "dft", "energy_above_hull_meV_per_atom": 44, "magnetic_order": "ferromagnetic", "kind_of_order_is_decided_in_this_method": false}, "notes_on_the_results": {"notes": ["Every transition is moved up by 1.37 eV, which makes the least direct gap 2.64 eV, as in HSE06. That is also its band gap.", "The transition across r²SCAN's least direct gap, at Γ, is weak: its Kane energy 2|p|²/m is 0.02 eV, as a mean over polarisations. That is summed over the 2 transitions within about 0.03 eV of the lowest. No transition at that point up to 3.0 eV higher has a mean Kane energy of 1 eV.", "Direct absorption that is under 1 per μm, but can still matter in a thick piece, begins at the least direct gap of 2.64 eV.", "Some polarisation reaches 1 per μm at 4.37 eV, and at 4.84 eV all of them do, a spread of 0.46 eV. The first polarisation lies nearly perpendicular to the bc plane and the last at 16° from c, 83° apart.", "Up to 10 eV, the mean ε₂, smoothed by 0.1 eV, has a peak of 0.92 at 5.0 eV.", "The mean index rises by 0.0111 from 656 to 486 nm, for an Abbe number of 41.7, which doesn't count, since the crystal absorbs at or near those wavelengths.", "Sunlight (AM1.5G) offers 4.6 mA/cm² above the band gap of 2.64 eV, of which a film 500 nm thick on a mirror, with no reflection at its front, absorbs 0.5. With only the radiative loss of a perfect absorber with that gap, a film's efficiency would be 1.1%. That is as uncertain as the absorption near the edge.", "The shift exceeds the gap that it corrects, so the strength of the absorption near the edge is uncertain. Where that absorption is strong, the index is uncertain too, even at long wavelengths. In a magnet one shift for all transitions is crude, and those within an ion's own shell, which colour many such crystals, are missing. With Np, spin–orbit coupling could lower the edge by anything from almost nothing to about 1.2 eV, and no value from this spectrum is corrected for that. If p, d or f levels of Np form a band edge, spin–orbit coupling mixes them, which can brighten a weak or forbidden transition, though not one that parity forbids, and can shrink the spread between polarisations. r²SCAN misplaces the f levels of Np, so the transitions from or to them are unreliable.", "The remaining notes are on the crystal's structure and ground state.", "The magnetic order is undecided, since the lowest states are too close to rank with confidence.", "The gap depends on the order: in r²SCAN and on the same k-points, another state, with opposed spins and no net moment, has a gap that is 0.06 eV wider."]}, "run_times": {"this_property": ["HSE06 single point with band energies (20 atoms, 24 k-points, bands at 5 k-points, spin-polarised): 17 min on 16 vCPUs (Intel Xeon).", "PBEsol+U single point, 2 runs (20 atoms, 8 k-points, spin-polarised): 18 to 39 s each on 4 vCPUs (Intel Xeon).", "PBEsol+U search for the lowest filling of the orbitals (20 atoms, 8 k-points, spin-polarised, light settings): 2.1 min on 4 vCPUs (Intel Xeon).", "HSE06 single point with band energies, with its SCF unconverged, 2 runs (20 atoms, 24 k-points, bands at 5 k-points, spin-polarised): 3.0 to 6.1 min each on 16 vCPUs (Intel Xeon).", "r²SCAN single point with independent-particle optics, 2 runs (20 atoms, 96 k-points, spin-polarised): 71 s (1 k-point for the optics, 52 empty bands) and 17 min (100 empty bands, k·p interpolation between the k-points) on 16 vCPUs.", "Together these used 12 vCPU-hours."]}}